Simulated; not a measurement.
{"formula": "Ag2CdSiTe4", "space_group": "I-42m", "property": "band gap", "method": {"name": "HSE06, without phonons or spin–orbit coupling, but for the values that name the coupling", "program": "dft", "known_error": "In our tests on 80 compounds of Cu or Ag, HSE06 missed the measured gap by 0.35 eV on average, and was usually too narrow."}, "notes": ["The change that spin–orbit coupling makes to the gap is from HSE06 made self-consistent with it."], "values": {"band_gap_eV": 1.11, "gap_type": "direct", "valence_top_at": "Γ", "conduction_bottom_at": "Γ", "least_direct_gap_eV": 1.11, "band_gap_with_spin_orbit_eV": 0.88, "least_direct_gap_with_spin_orbit_eV": 0.88}, "structure": {"cell": {"a": 6.272, "c": 12.604}, "sites": [["Ag", "4d", 0, 0.5, 0.25], ["Cd", "2a", 0, 0, 0], ["Si", "2b", 0, 0, 0.5], ["Te", "8i", 0.2276, 0.2276, 0.3785]], "relaxed_in": "r²SCAN+rVV10", "starting_structure": "a calculated one, made by putting other elements into a structure from the Materials Project or the Crystallography Open Database and relaxing it with the learned potential PET-OMat"}, "ground_state": {"method": "r²SCAN+rVV10", "program": "dft", "energy_above_hull_meV_per_atom": 13, "band_gap_eV": 0.65, "band_gap_with_spin_orbit_eV": 0.46, "magnetic_order": "none"}, "run_times": {"this_property": ["HSE06 single point with band energies (8 atoms, 75 k-points, bands at 2 k-points): 90 s on 16 vCPUs (Intel Xeon).", "HSE06 single point, 2 runs (8 atoms): 11 s (16 k-points) and 54 s (75 k-points) on 16 vCPUs (AMD EPYC).", "HSE06+SOC single point (8 atoms, 16 k-points): 54 s on 16 vCPUs (AMD EPYC).", "Together these used 56 vCPU-minutes."]}}